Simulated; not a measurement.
{"material": "amorphous Hf₅₁Mg₂₆Lu₂₃ oxide", "family": "amorphous high-κ oxides", "design": {"base": "Hf", "second": "Lu", "second_percent": 23, "third": "Mg", "third_percent": 26, "fourth": null, "fourth_percent": 0, "nitrogen": 0}, "nominal_atomic_percent": {"Hf": 19.43, "Lu": 8.76, "Mg": 9.9, "O": 61.9}, "method": "One cell of this glass, which learned potentials quenched from the melt and DFT then relaxed. One cell's values scatter about the glass's. Springs kept the hot anions from pairing. So fast a quench leaves more disorder than a real glass has, and the composition may really crystallise or unmix. VASP then calculated the cells in r²SCAN+rVV10 at one k-point, without spin. A cell counts as relaxed if no force is over 0.15 eV/Å. A learned potential proposes how the ions follow a strain or a field, and directions in which it slides are pinned. That can leave one cell's modulus a fifth too high. The moduli are Voigt's averages, an upper bound. Neighbours are counted within 1.32 times the cation's usual distance to its three nearest anions, and their means are over the cations. The mean bond length averages each kind of bond's median. The formation energy is from the elements' crystals and molecules, whose runs had their own cutoff and k-meshes, with no correction. The electrons' responses are plain r²SCAN's. The spectrum is of independent electrons on a finer mesh, with the empty bands raised by HSE06's shift. Tauc's line is fitted where α is 30,000 to 200,000 per cm, and no gap is given where it ends well below the cells' lowest transitions. The index is at 633 nm, from ε∞ in a finite field, with that spectrum's dispersion.", "check_against_measurements": {"summary": "Against measurements on dense films and bulk glasses of oxides and oxynitrides, this method's mean error, and its root-mean-square error in a change, were: density 1% low and 5% (45 cases); Young's modulus 18% low and 21% (29 cases); index 1% high and 3% (34 cases); dielectric constant κ 3% low and 37% (76 cases); Tauc gap 13% low and 23% (31 cases, and 1 with no value). Over amorphous materials of all sorts, they were 1% high and 2% for 50 bond lengths, and 1% high and 13% for 53 coordination numbers. No formation energy or thermal conductivity was compared.", "properties": {"density": {"bar": "met", "least_change_taken_as_resolved": "12%"}, "Young's modulus": {"bar": "missed, with an error in a change of 21% (23% among films), against a bar of 11% and 64% for predicting no change", "least_change_taken_as_resolved": "26%"}, "refractive index": {"bar": "missed, with an error in a change of 4.1% among films, against a bar of 3.5% and 19% for predicting no change", "least_change_taken_as_resolved": "7%"}, "dielectric constant κ": {"bar": "missed, with an error in a change of 37% (45% among films), against a bar of 15% and 90% for predicting no change", "least_change_taken_as_resolved": "57%"}, "Tauc gap": {"bar": "missed, with an error in a change of 23%, against a bar of 9% and 39% for predicting no change", "least_change_taken_as_resolved": "26%"}, "mean bond length": {"bar": "missed, with an error in a change of 2.7% among films, against a bar of 2% and 22% for predicting no change", "least_change_taken_as_resolved": "4%"}, "mean coordination number": {"bar": "missed, with an error in a change of 13% (15% among films), against a bar of 10% and 69% for predicting no change", "least_change_taken_as_resolved": "17%"}}}, "atoms_in_the_cell": {"Hf": 19, "Lu": 8, "Mg": 10, "O": 60}, "density_g_per_cm3": 8.307, "youngs_modulus_gpa": 136.006, "mean_coordination": 6.027, "mean_bond_length_angstrom": 2.117, "formation_energy_ev_per_atom": -3.57, "static_dielectric_constant": 17.229, "refractive_index": 1.989, "tauc_gap_ev": 5.581, "bulk_modulus_gpa": 104.745, "shear_modulus_gpa": 52.979, "electronic_dielectric_constant": 3.852, "hse06_gap_between_levels_at_gamma_ev": 5.562, "failures": [], "structure_from_the_learned_potential": {"cubic_cell_side_angstrom": 10.648, "positions_angstrom": {"Hf": [[0.68, 6.407, 7.049], [2.906, 6.73, 9.283], [3.059, 5.762, 2.253], [4.758, 4.427, 8.481], [8.503, 10.497, 4.074], [6.535, 9.987, 9.824], [8.713, 7.465, 9.492], [9.84, 1.673, 0.022], [1.566, 2.352, 2.722], [1.336, 0.847, 6.319], [5.901, 4.625, 3.485], [8.323, 7.156, 4.442], [7.853, 4.871, 7.262], [9.694, 4.511, 2.039], [9.972, 3.808, 5.267], [1.569, 9.07, 4.086], [4.557, 2.636, 0.716], [6.653, 2.223, 5.951], [4.105, 1.233, 8.244]], "Lu": [[3.132, 3.768, 5.352], [4.648, 7.772, 4.132], [6.487, 9.655, 6.456], [3.43, 9.265, 1.319], [1.529, 3.561, 8.726], [9.967, 9.351, 1.339], [0.938, 9.382, 9.032], [5.031, 0.697, 3.679]], "Mg": [[7.071, 2.34, 9.547], [0.526, 6.197, 0.241], [7.658, 2.153, 2.191], [6.81, 8.622, 2.021], [3.501, 9.123, 7.137], [9.209, 1.363, 7.661], [0.755, 6.186, 4.02], [9.971, 9.082, 6.347], [6.021, 7.032, 7.554], [7.458, 4.778, 0.207]], "O": [[5.116, 2.724, 7.37], [8.306, 2.961, 0.404], [7.706, 2.872, 7.761], [5.2, 0.656, 5.874], [8.707, 8.618, 2.966], [2.493, 0.042, 8.1], [9.187, 5.768, 0.516], [3.402, 2.835, 9.53], [7.885, 3.87, 5.348], [7.294, 1.5, 4.032], [10.494, 7.975, 10.417], [1.165, 4.931, 5.504], [10.002, 7.781, 7.887], [4.272, 5.578, 4.231], [2.966, 4.981, 7.704], [4.97, 8.112, 6.243], [5.179, 3.061, 4.57], [10.441, 2.38, 8.959], [6.615, 6.713, 3.489], [10.382, 2.173, 6.186], [9.006, 0.601, 2.051], [4.72, 4.409, 1.871], [8.3, 8.944, 5.454], [1.282, 9.378, 2.154], [10.563, 10.51, 7.48], [3.599, 9.662, 3.472], [5.863, 3.861, 10.115], [4.241, 7.373, 1.941], [7.663, 5.793, 9.063], [4.822, 6.46, 9.04], [2.135, 7.738, 7.638], [2.678, 8.498, 10.125], [0.277, 0.025, 10.574], [5.509, 9.598, 0.83], [10.531, 10.328, 4.634], [3.066, 1.562, 1.628], [0.198, 7.613, 5.288], [5.842, 5.096, 6.996], [5.121, 10.041, 8.246], [2.371, 7.22, 3.766], [5.408, 1.252, 9.894], [6.358, 9.605, 3.798], [2.447, 3.984, 3.21], [7.69, 6.625, 6.242], [0.921, 5.705, 8.997], [2.437, 2.401, 7.078], [10.297, 3.044, 3.436], [0.774, 5.728, 2.118], [9.518, 5.58, 3.896], [5.796, 1.755, 1.904], [2.138, 1.751, 4.54], [2.327, 9.824, 5.742], [7.621, 4.263, 2.389], [8.132, 0.649, 9.57], [2.613, 5.607, 0.277], [7.22, 8.54, 8.414], [9.845, 4.951, 7.044], [7.909, 8.67, 0.276], [0.362, 3.038, 1.045], [7.917, 0.647, 6.297]]}}, "structure_relaxed_by_dft": {"cubic_cell_side_angstrom": 10.621, "positions_angstrom": {"Hf": [[0.678, 6.365, 7.021], [2.902, 6.707, 9.257], [3.076, 5.72, 2.227], [4.743, 4.421, 8.486], [8.476, 10.486, 4.072], [6.519, 9.976, 9.804], [8.689, 7.451, 9.459], [9.84, 1.669, 10.617], [1.573, 2.315, 2.71], [1.312, 0.864, 6.315], [5.924, 4.612, 3.505], [8.342, 7.139, 4.433], [7.828, 4.862, 7.244], [9.693, 4.483, 1.979], [9.934, 3.806, 5.216], [1.558, 9.026, 4.093], [4.576, 2.61, 0.722], [6.622, 2.229, 5.932], [4.111, 1.236, 8.184]], "Lu": [[3.146, 3.739, 5.372], [4.637, 7.736, 4.128], [6.463, 9.62, 6.434], [3.397, 9.288, 1.317], [1.529, 3.57, 8.826], [9.915, 9.339, 1.329], [0.935, 9.356, 8.994], [4.96, 0.724, 3.688]], "Mg": [[7.092, 2.356, 9.557], [0.53, 6.222, 0.239], [7.668, 2.161, 2.199], [6.774, 8.596, 2.03], [3.488, 9.104, 7.126], [9.171, 1.369, 7.623], [0.766, 6.145, 3.989], [9.944, 9.054, 6.326], [6.008, 7.013, 7.538], [7.417, 4.808, 0.246]], "O": [[5.03, 2.779, 7.286], [8.349, 3.006, 0.427], [7.645, 2.863, 7.738], [5.138, 0.668, 5.92], [8.668, 8.601, 2.961], [2.494, 0.049, 8.098], [9.171, 5.785, 0.502], [3.437, 2.818, 9.525], [7.827, 3.883, 5.312], [7.285, 1.522, 4.031], [10.46, 7.978, 10.38], [1.161, 4.894, 5.467], [9.976, 7.752, 7.849], [4.276, 5.546, 4.217], [2.94, 4.98, 7.717], [4.941, 8.081, 6.238], [5.156, 3.023, 4.531], [10.394, 2.385, 8.895], [6.612, 6.704, 3.482], [10.31, 2.151, 6.113], [8.99, 0.617, 2.046], [4.737, 4.385, 1.874], [8.279, 8.923, 5.438], [1.253, 9.312, 2.16], [10.512, 10.49, 7.462], [3.555, 9.632, 3.491], [5.871, 3.852, 10.108], [4.213, 7.358, 1.92], [7.637, 5.778, 9.044], [4.822, 6.453, 9.03], [2.124, 7.714, 7.615], [2.648, 8.461, 10.12], [0.329, 0.045, 10.564], [5.489, 9.593, 0.833], [10.499, 10.297, 4.624], [3.11, 1.488, 1.661], [0.151, 7.566, 5.245], [5.822, 5.094, 6.988], [5.106, 10.006, 8.24], [2.377, 7.177, 3.781], [5.433, 1.262, 9.839], [6.317, 9.604, 3.815], [2.451, 3.944, 3.185], [7.674, 6.609, 6.218], [0.884, 5.719, 8.981], [2.384, 2.411, 7.106], [10.277, 3.013, 3.379], [0.809, 5.703, 2.088], [9.503, 5.539, 3.848], [5.828, 1.719, 1.88], [2.155, 1.733, 4.54], [2.28, 9.791, 5.762], [7.605, 4.276, 2.371], [8.138, 0.663, 9.57], [2.63, 5.501, 0.233], [7.207, 8.528, 8.385], [9.816, 4.924, 7.002], [7.881, 8.655, 0.279], [0.445, 3.041, 0.974], [7.877, 0.648, 6.277]]}}, "run_times": ["melt and quench on the learned potential PET-MAD-S 1.6 (with VASP's single points, to correct its pressure), 6 runs (97 to 102 atoms): 7,687 to 12,586 s each on 4 vCPUs (AMD EPYC).", "r²SCAN+rVV10 relaxation in VASP, 6 runs (97 to 102 atoms): 1,130 to 5,056 s each on 16 vCPUs (AMD EPYC).", "r²SCAN response to a field in VASP, 4 runs (97 to 102 atoms): 2,420 to 4,244 s each on 16 vCPUs (AMD EPYC).", "r²SCAN+rVV10 force constants in VASP, 4 runs (97 to 102 atoms): 1,100 to 1,847 s each on 16 vCPUs (AMD EPYC).", "r²SCAN+rVV10 elastic constants in VASP, 5 runs (97 to 102 atoms): 1,272 to 3,055 s each on 16 vCPUs (AMD EPYC, Intel Xeon).", "HSE06 levels in VASP, 4 runs (97 to 102 atoms): 384 to 939 s each on 16 vCPUs (AMD EPYC).", "r²SCAN optical spectrum in VASP, 4 runs (97 to 102 atoms): 591 to 1,731 s each on 16 vCPUs (AMD EPYC, Intel Xeon).", "r²SCAN+rVV10 elastic constants in VASP, with no result: 2,591 s on 16 vCPUs (AMD EPYC)."]}